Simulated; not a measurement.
{"material": "Fm-3m HfB₁₂(100) on P2₁3 PtAl(100)", "family": "joints between two conductors", "design": {"substrate": "PtAl", "film": "HfB12", "fit": 1}, "method": "One abrupt interface between two stoichiometric slabs in vacuum, at 0 K, with the film strained to the substrate. Indices are on the axes of each space group's standard setting. Each crystal was relaxed beforehand in r²SCAN+rVV10 in VASP. The learned potential PET-MAD ranked its faces and endings, and with D3 chose the arrangement, and but for magnetic metals and some other magnets set the film's thinning and inner displacements and each slab's far face, which DFT holds as they are. r²SCAN+rVV10 in our DFT code (PAW, 480 eV, dipole correction) relaxed up to 6 Å on each side of the interface, and the same atoms of each slab alone, for up to three pairs of endings. The values are those of the pair with the highest work of separation less the cost of its two cuts, which is the potential's less what the bare slabs gain in DFT.", "check_against_measurements": {"summary": "The works were compared with published values for 30 pairs. The 6 pairs of solid elements, whose values rest on estimated surface energies, were 0.27 J/m² off (root mean square), but the 24 of a metal on a carbide, nitride or boride, mostly measured as liquid drops and then raised by 28% (the median by which the solid metals' calculated surface energies exceed their liquids' measured surface tensions), were 1.3 J/m² too high on average, and their differences hardly beat predicting none (1.15 against 1.26 J/m²). The work functions of 41 faces, nearly all of elements, were 0.31 eV off, and 0.11 eV too low on average. Works between other compounds, and the distance, are unchecked. About a fifth of the library was added after this comparison: most of its magnets, ordered alloys and semimetals, every crystal of over 24 atoms, and those with Pr, Nd or a noble gas.", "properties": {"work of separation": {"bar": "missed, with an error in a change of 1.18 J/m², against a bar of 0.45 and 1.44 for predicting no change", "least_change_taken_as_resolved": "1.45 J/m²"}, "contact potential": {"bar": "missed, with an error in a change of 0.41 eV, against a bar of 0.30 and 0.82 for predicting no change", "least_change_taken_as_resolved": "0.45 eV"}}}, "warnings": ["Nothing tests how far the two crystals would react in time, or whether this interface could be grown. Other faces, endings or oxygen contents can give very different values."], "substrate": {"formula": "PtAl", "space_group": "P2_13", "lattice_lengths_A": [4.869, 4.869, 4.869], "face": "(100)", "cells_in_the_ending": 1, "outer_planes_before_relaxing": "PtAl, PtAl at 0.9 Å, PtAl at 2.4 Å", "on_the_relaxed_bare_face": "each element's outermost atom lies at a depth of 0.0 Å for Al and 0.0 Å for Pt", "bare_work_function_eV": 4.56}, "film": {"formula": "HfB12", "space_group": "Fm-3m", "lattice_lengths_A": [7.364, 7.364, 7.364], "face": "(100)", "cells_in_the_ending": 1, "outer_planes_before_relaxing": "HfB₄, B₄ at 1.3 Å, B₄ at 2.4 Å", "on_the_relaxed_bare_face": "each element's outermost atom lies at a depth of 0.0 Å for B and 0.4 Å for Hf", "note": "The lattice lengths are the unstrained crystal's, and the bare levels the strained film's.", "bare_work_function_eV": 4.18}, "fit": "4 cells of HfB₁₂(100) on 5 of PtAl(100), with [01-1] along [012], in 118.5 Å² and 256 atoms; the film is strained by +4.5% and +4.5% in the plane and −2.2% along its normal", "values": {"work_of_separation_J_per_m2": 2.56, "shortest_distance_across_A": 2.14, "contact_potential_eV": -0.38}, "standard_errors": {}, "definitions": {"work_of_separation_J_per_m2": "The energy to part the interface into two relaxed slabs, with the film still strained.", "shortest_distance_across_A": "The shortest distance between an atom of the substrate and one of the film.", "contact_potential_eV": "The film's work function less the substrate's, on the bare faces that join."}, "search": ["the learned potential PET-MAD, with D3's dispersion, relaxed 32 placings of 2 pairs of endings, and has a work of separation of 3.05 J/m² for this one", "PtAl ends, before relaxing and in one cell of its face, in PtAl, PtAl at 0.9 Å, PtAl at 2.4 Å", "HfB₁₂ ends, before relaxing and in one cell of its face, in HfB₄, B₄ at 1.3 Å, B₄ at 2.4 Å"], "other_endings": ["in the same DFT with HfB₁₂ ending in B₄, B₄ at 1.2 Å, HfB₄ at 2.4 Å, which ranks 0.36 J/m² behind: contact potential +0.57 eV and work of separation 2.25 J/m², with a bare work function of 5.13 eV for HfB₁₂ and B–Pt nearest across (its joined cell's furthest atom, of B, moved 0.54 Å)"], "bonding": "shortest distance across 2.14 Å (B–Pt, the film's atom first); contacts within 1.17 times their covalent radii and 0.7 Å of both atoms' shortest: B–Pt 15.2 per nm² at 2.14–2.55 Å, B–Al 4.2 per nm² at 2.19–2.30 Å, Hf–Al 2.5 per nm² at 2.71–3.05 Å, Hf–Pt 3.4 per nm² at 2.71–3.38 Å", "structure": {"cell_A": [[4.869, 9.738, 0.0], [-9.738, 4.869, 0.0], [0.0, 0.0, 35.84]], "symbols": "Pt Al Al Pt Pt Al Al Pt Pt Al Al Pt Pt Al Al Pt Pt Al Al Pt Pt Al Al Pt Pt Al Al Pt Pt Al Al Pt Pt Al Al Pt Pt Al Al Pt Pt Al Al Pt Pt Al Al Pt Pt Al Al Pt Pt Al Al Pt Pt Al Al Pt Pt Al Al Pt Pt Al Al Pt Pt Al Al Pt Pt Al Al Pt Pt Al Al Pt Pt Al Al Pt Pt Al Al Pt Pt Al Al Pt Pt Al Al Pt Pt Al Al Pt B B B B B B B B Hf B B B B B B B B B B B B Hf B B B B B B B B B B B B Hf B B B B B B B B B B B B Hf B B B B B B B B B B B B Hf B B B B B B B B B B B B Hf B B B B B B B B B B B B Hf B B B B B B B B B B B B Hf B B B B B B B B B B B B Hf B B B B B B B B B B B B Hf B B B B B B B B B B B B Hf B B B B B B B B B B B B Hf B B B B", "substrate_atoms": 100, "positions_from_the_learned_potential_A": [[-2.89, 7.72, 7.11], [-0.49, 6.84, 7.06], [-2.85, 5.32, 7.8], [-0.42, 9.28, 7.89], [-4.4, 6.82, 9.49], [-1.95, 7.77, 9.42], [-4.41, 9.26, 10.32], [-1.98, 5.33, 10.34], [-2.9, 7.77, 11.85], [-0.46, 6.85, 11.85], [-2.91, 5.34, 12.74], [-0.45, 9.27, 12.78], [-4.4, 6.87, 14.26], [-1.95, 7.79, 14.25], [-4.39, 9.32, 15.14], [-1.95, 5.34, 15.13], [-2.85, 7.88, 16.67], [-0.49, 6.81, 16.76], [-3.04, 5.54, 17.39], [-0.4, 9.18, 17.71], [-2.89, 12.59, 7.11], [-0.49, 11.71, 7.06], [-2.85, 10.19, 7.8], [-5.28, 4.41, 7.89], [-4.4, 11.69, 9.49], [-1.95, 12.64, 9.42], [-4.41, 14.13, 10.32], [-1.98, 10.2, 10.34], [-2.9, 12.64, 11.85], [-0.46, 11.71, 11.85], [-2.88, 10.21, 12.77], [-5.34, 4.4, 12.76], [-4.41, 11.73, 14.28], [-1.98, 12.64, 14.3], [-4.35, 14.09, 15.21], [-1.94, 10.26, 15.24], [-2.69, 12.54, 17.3], [-0.42, 11.68, 16.78], [-2.89, 10.14, 17.71], [-5.34, 4.74, 17.57], [-7.76, 7.72, 7.11], [-5.36, 6.84, 7.06], [-7.72, 5.32, 7.8], [-5.28, 9.28, 7.89], [0.47, 1.95, 9.49], [-6.82, 7.77, 9.42], [0.46, 4.39, 10.32], [-6.85, 5.33, 10.34], [-7.77, 7.77, 11.85], [-5.33, 6.85, 11.85], [-7.77, 5.33, 12.75], [-5.33, 9.29, 12.75], [0.48, 1.96, 14.29], [-6.84, 7.78, 14.26], [0.42, 4.35, 15.15], [-6.85, 5.31, 15.19], [-7.75, 7.71, 16.79], [-5.32, 7.02, 16.68], [-7.84, 5.39, 17.58], [-5.42, 9.39, 17.5], [1.98, 7.72, 7.11], [-5.36, 11.71, 7.06], [2.02, 5.32, 7.8], [4.45, 9.28, 7.89], [0.47, 6.82, 9.49], [2.92, 7.77, 9.42], [0.46, 9.26, 10.32], [-6.85, 10.2, 10.34], [1.97, 7.77, 11.85], [-5.33, 11.71, 11.85], [1.96, 5.34, 12.75], [4.4, 9.28, 12.78], [0.48, 6.84, 14.32], [2.87, 7.78, 14.3], [0.49, 9.21, 15.27], [-6.89, 10.25, 15.21], [1.99, 7.6, 17.41], [-5.23, 11.73, 16.72], [1.64, 5.14, 17.41], [4.45, 9.21, 17.58], [-2.89, 2.85, 7.11], [-0.49, 1.97, 7.06], [2.02, 10.19, 7.8], [-0.42, 4.41, 7.89], [0.47, 11.69, 9.49], [-1.95, 2.9, 9.42], [-4.41, 4.39, 10.32], [2.89, 10.2, 10.34], [-2.9, 2.9, 11.85], [-0.46, 1.98, 11.85], [1.97, 10.2, 12.76], [-0.47, 4.4, 12.75], [0.45, 11.66, 14.27], [-1.99, 2.88, 14.26], [-4.42, 4.4, 15.13], [2.88, 10.16, 15.2], [-3.01, 2.96, 16.66], [-0.51, 1.97, 16.67], [2.0, 10.21, 17.57], [-0.8, 4.38, 17.76], [-3.35, 3.78, 28.77], [1.23, 5.32, 28.78], [-2.01, 7.4, 28.7], [-0.11, 1.7, 28.68], [-1.96, 4.25, 28.06], [-0.16, 4.86, 28.06], [-1.54, 5.97, 27.79], [-0.59, 3.13, 27.77], [-4.71, 3.32, 26.35], [-2.74, 5.34, 26.64], [0.62, 3.77, 26.64], [-1.94, 2.92, 26.64], [-0.2, 6.19, 26.63], [0.18, 4.97, 25.38], [-2.3, 4.14, 25.38], [-0.65, 3.33, 25.4], [-1.47, 5.77, 25.4], [1.36, 5.36, 24.2], [-3.49, 3.75, 24.2], [-0.26, 2.13, 24.2], [-1.87, 6.98, 24.21], [-0.81, 4.8, 22.96], [-1.55, 1.67, 23.0], [-3.07, 2.42, 23.04], [-3.14, 6.54, 23.0], [-3.93, 5.04, 23.04], [-3.48, 3.74, 21.94], [1.41, 5.4, 21.8], [-1.87, 6.98, 21.8], [-0.27, 2.17, 21.87], [-2.24, 4.16, 20.86], [0.19, 5.02, 20.69], [-1.46, 5.8, 20.67], [-0.65, 3.39, 20.76], [-4.59, 3.35, 19.82], [-2.6, 5.13, 19.52], [0.48, 3.87, 19.44], [-1.92, 3.16, 19.48], [-0.3, 6.02, 19.34], [-0.92, 8.65, 28.77], [3.67, 10.18, 28.78], [-4.45, 2.53, 28.7], [2.32, 6.57, 28.68], [0.47, 9.12, 28.06], [2.27, 9.72, 28.06], [0.9, 10.84, 27.79], [1.84, 8.0, 27.77], [-2.28, 8.19, 26.35], [-0.3, 10.21, 26.64], [3.05, 8.64, 26.64], [0.49, 7.79, 26.64], [-2.63, 1.32, 26.63], [2.61, 9.84, 25.38], [0.13, 9.01, 25.38], [1.78, 8.2, 25.4], [0.96, 10.64, 25.4], [3.79, 10.23, 24.2], [-1.05, 8.62, 24.2], [2.18, 7.0, 24.2], [0.56, 11.85, 24.21], [1.61, 9.4, 22.88], [0.95, 6.66, 22.98], [-0.6, 7.45, 22.95], [-0.72, 11.38, 23.02], [-1.5, 9.85, 22.92], [-1.06, 8.62, 21.62], [3.77, 10.24, 21.7], [0.54, 11.8, 21.85], [2.19, 7.08, 21.75], [0.05, 9.03, 20.32], [2.58, 9.92, 20.43], [0.94, 10.72, 20.58], [1.74, 8.21, 20.46], [-2.45, 7.84, 19.6], [-0.15, 10.65, 19.25], [3.01, 8.46, 19.26], [0.5, 7.6, 19.14], [-2.76, 1.6, 19.4], [-8.22, 6.22, 28.77], [-3.64, 7.75, 28.78], [-6.88, 9.84, 28.7], [-4.98, 4.14, 28.68], [-6.83, 6.69, 28.06], [-5.03, 7.29, 28.06], [-6.41, 8.41, 27.79], [-5.46, 5.57, 27.77], [0.16, 0.89, 26.35], [-7.61, 7.77, 26.64], [-4.25, 6.21, 26.64], [-6.81, 5.36, 26.64], [-5.07, 8.63, 26.63], [-4.69, 7.4, 25.38], [-7.17, 6.58, 25.38], [-5.52, 5.76, 25.4], [-6.34, 8.21, 25.4], [-3.51, 7.8, 24.2], [-8.36, 6.18, 24.2], [-5.13, 4.56, 24.2], [-6.74, 9.41, 24.21], [-6.04, 6.95, 22.83], [-6.41, 4.17, 23.01], [-7.93, 4.96, 22.95], [1.78, 4.1, 22.99], [1.04, 2.55, 22.98], [-8.36, 6.19, 21.68], [-3.56, 7.74, 21.74], [-6.72, 9.33, 21.76], [-5.15, 4.55, 21.84], [-7.27, 6.53, 20.34], [-4.68, 7.25, 20.45], [-6.43, 8.14, 20.46], [-5.51, 5.66, 20.58], [-0.04, 1.33, 19.66], [-7.77, 7.89, 19.17], [-4.22, 5.82, 19.34], [-6.63, 5.08, 19.41], [-5.1, 8.62, 19.5], [-5.79, 11.09, 28.77], [-1.2, 12.62, 28.78], [-9.32, 4.97, 28.7], [-2.55, 9.01, 28.68], [-4.4, 11.56, 28.06], [-2.6, 12.16, 28.06], [-3.97, 13.27, 27.79], [-3.02, 10.44, 27.77], [2.59, 5.76, 26.35], [-5.17, 12.64, 26.64], [-1.81, 11.08, 26.64], [-4.38, 10.23, 26.64], [-7.5, 3.76, 26.63], [-2.26, 12.27, 25.38], [-4.74, 11.44, 25.38], [-3.09, 10.63, 25.4], [-3.91, 13.08, 25.4], [-1.08, 12.67, 24.2], [-5.92, 11.05, 24.2], [-2.69, 9.43, 24.2], [-4.31, 14.28, 24.21], [-3.56, 11.86, 22.91], [-3.9, 9.06, 22.92], [-5.46, 9.79, 22.97], [4.21, 8.99, 22.95], [3.43, 7.46, 22.97], [-5.84, 11.07, 21.77], [-1.11, 12.63, 21.84], [-4.32, 14.3, 21.67], [-2.68, 9.39, 21.59], [-4.66, 11.44, 20.49], [-2.31, 12.21, 20.66], [-3.85, 13.09, 20.54], [-2.95, 10.52, 20.26], [2.76, 5.82, 19.77], [-5.15, 12.79, 19.44], [-1.71, 11.58, 19.18], [-4.43, 10.1, 19.39], [-2.43, 13.29, 19.34]], "relaxed_positions_A": [[-2.89, 7.72, 7.11], [-0.49, 6.84, 7.06], [-2.85, 5.32, 7.8], [-0.42, 9.28, 7.89], [-4.4, 6.82, 9.49], [-1.95, 7.77, 9.42], [-4.41, 9.26, 10.32], [-1.98, 5.33, 10.34], [-2.9, 7.77, 11.85], [-0.46, 6.85, 11.85], [-2.91, 5.34, 12.73], [-0.45, 9.27, 12.76], [-4.42, 6.87, 14.27], [-1.96, 7.8, 14.25], [-4.4, 9.33, 15.14], [-1.95, 5.34, 15.11], [-2.87, 7.91, 16.67], [-0.49, 6.84, 16.71], [-3.03, 5.56, 17.36], [-0.39, 9.13, 17.78], [-2.89, 12.59, 7.11], [-0.49, 11.71, 7.06], [-2.85, 10.19, 7.8], [-5.28, 4.41, 7.89], [-4.4, 11.69, 9.49], [-1.95, 12.64, 9.42], [-4.41, 14.13, 10.32], [-1.98, 10.2, 10.34], [-2.9, 12.64, 11.85], [-0.46, 11.71, 11.85], [-2.89, 10.21, 12.76], [-5.35, 4.4, 12.74], [-4.41, 11.74, 14.27], [-1.99, 12.65, 14.32], [-4.35, 14.12, 15.2], [-1.94, 10.27, 15.22], [-2.65, 12.58, 17.2], [-0.38, 11.63, 16.81], [-2.88, 10.2, 17.65], [-5.33, 4.73, 17.57], [-7.76, 7.72, 7.11], [-5.36, 6.84, 7.06], [-7.72, 5.32, 7.8], [-5.28, 9.28, 7.89], [0.47, 1.95, 9.49], [-6.82, 7.77, 9.42], [0.46, 4.39, 10.32], [-6.85, 5.33, 10.34], [-7.77, 7.77, 11.85], [-5.33, 6.85, 11.85], [-7.78, 5.33, 12.75], [-5.34, 9.29, 12.75], [0.47, 1.97, 14.29], [-6.87, 7.8, 14.29], [0.42, 4.37, 15.16], [-6.83, 5.33, 15.17], [-7.79, 7.76, 16.87], [-5.33, 7.03, 16.69], [-7.8, 5.38, 17.5], [-5.44, 9.39, 17.53], [1.98, 7.72, 7.11], [-5.36, 11.71, 7.06], [2.02, 5.32, 7.8], [4.45, 9.28, 7.89], [0.47, 6.82, 9.49], [2.92, 7.77, 9.42], [0.46, 9.26, 10.32], [-6.85, 10.2, 10.34], [1.97, 7.77, 11.85], [-5.33, 11.71, 11.85], [1.95, 5.33, 12.74], [4.39, 9.28, 12.77], [0.47, 6.86, 14.29], [2.87, 7.8, 14.32], [0.48, 9.23, 15.27], [-6.88, 10.28, 15.19], [2.06, 7.7, 17.16], [-5.21, 11.73, 16.72], [1.66, 5.25, 17.38], [4.5, 9.2, 17.6], [-2.89, 2.85, 7.11], [-0.49, 1.97, 7.06], [2.02, 10.19, 7.8], [-0.42, 4.41, 7.89], [0.47, 11.69, 9.49], [-1.95, 2.9, 9.42], [-4.41, 4.39, 10.32], [2.89, 10.2, 10.34], [-2.9, 2.9, 11.85], [-0.46, 1.98, 11.85], [1.97, 10.19, 12.76], [-0.48, 4.4, 12.74], [0.44, 11.68, 14.28], [-1.99, 2.88, 14.29], [-4.41, 4.39, 15.12], [2.88, 10.18, 15.21], [-3.02, 2.97, 16.73], [-0.5, 1.98, 16.67], [2.03, 10.23, 17.61], [-0.77, 4.44, 17.76], [-3.28, 3.86, 28.8], [1.31, 5.39, 28.8], [-1.94, 7.48, 28.73], [-0.04, 1.78, 28.71], [-1.88, 4.33, 28.09], [-0.08, 4.93, 28.09], [-1.46, 6.05, 27.82], [-0.51, 3.21, 27.8], [-4.63, 3.4, 26.37], [-2.66, 5.41, 26.67], [0.7, 3.85, 26.66], [-1.86, 3.0, 26.66], [-0.12, 6.27, 26.66], [0.26, 5.05, 25.41], [-2.22, 4.22, 25.4], [-0.57, 3.4, 25.43], [-1.39, 5.85, 25.42], [1.44, 5.44, 24.23], [-3.41, 3.82, 24.23], [-0.18, 2.21, 24.23], [-1.79, 7.05, 24.23], [-1.0, 4.89, 23.01], [-1.48, 1.71, 22.99], [-3.01, 2.49, 23.03], [-3.03, 6.63, 23.0], [-3.84, 5.1, 23.04], [-3.39, 3.81, 21.91], [1.47, 5.47, 21.86], [-1.8, 7.08, 21.75], [-0.18, 2.2, 21.84], [-2.14, 4.23, 20.82], [0.24, 5.08, 20.78], [-1.36, 5.9, 20.61], [-0.54, 3.44, 20.74], [-4.43, 3.41, 19.77], [-2.5, 5.19, 19.48], [0.61, 4.05, 19.48], [-1.78, 3.21, 19.47], [-0.01, 5.99, 19.35], [-0.84, 8.73, 28.8], [3.75, 10.26, 28.8], [-4.37, 2.61, 28.73], [2.4, 6.65, 28.71], [0.55, 9.2, 28.09], [2.35, 9.8, 28.09], [0.98, 10.92, 27.82], [1.92, 8.08, 27.8], [-2.2, 8.27, 26.37], [-0.22, 10.28, 26.67], [3.13, 8.72, 26.66], [0.57, 7.87, 26.66], [-2.55, 1.4, 26.66], [2.69, 9.91, 25.41], [0.21, 9.09, 25.4], [1.86, 8.27, 25.43], [1.04, 10.72, 25.42], [3.87, 10.31, 24.23], [-0.97, 8.69, 24.23], [2.26, 7.08, 24.23], [0.64, 11.92, 24.23], [1.61, 9.32, 23.04], [1.02, 6.76, 23.02], [-0.53, 7.53, 22.95], [-0.6, 11.44, 23.02], [-1.38, 9.88, 22.92], [-0.94, 8.69, 21.58], [3.83, 10.3, 21.65], [0.6, 11.91, 21.8], [2.25, 7.15, 21.76], [0.16, 9.09, 20.26], [2.61, 9.96, 20.4], [0.99, 10.85, 20.5], [1.82, 8.24, 20.42], [-2.5, 7.92, 19.54], [-0.21, 10.68, 19.25], [3.0, 8.43, 19.15], [0.7, 7.6, 19.11], [-2.62, 1.69, 19.43], [-8.14, 6.29, 28.8], [-3.56, 7.83, 28.8], [-6.8, 9.91, 28.73], [-4.9, 4.22, 28.71], [-6.75, 6.76, 28.09], [-4.95, 7.37, 28.09], [-6.33, 8.48, 27.82], [-5.38, 5.64, 27.8], [0.24, 0.96, 26.37], [-7.53, 7.85, 26.67], [-4.17, 6.28, 26.66], [-6.73, 5.43, 26.66], [-4.99, 8.7, 26.66], [-4.61, 7.48, 25.41], [-7.09, 6.65, 25.4], [-5.44, 5.84, 25.43], [-6.26, 8.28, 25.42], [-3.43, 7.87, 24.23], [-8.28, 6.26, 24.23], [-5.05, 4.64, 24.23], [-6.66, 9.49, 24.23], [-5.85, 6.79, 22.92], [-6.33, 4.24, 23.02], [-7.87, 5.02, 22.96], [1.88, 4.16, 23.03], [1.12, 2.6, 23.0], [-8.28, 6.25, 21.7], [-3.49, 7.8, 21.74], [-6.65, 9.43, 21.79], [-5.07, 4.6, 21.82], [-7.19, 6.61, 20.37], [-4.63, 7.3, 20.46], [-6.36, 8.27, 20.51], [-5.46, 5.68, 20.56], [0.19, 1.44, 19.6], [-7.65, 8.04, 19.25], [-4.15, 5.86, 19.34], [-6.68, 5.18, 19.41], [-5.04, 8.7, 19.56], [-5.71, 11.16, 28.8], [-1.12, 12.7, 28.8], [-9.24, 5.04, 28.73], [-2.47, 9.09, 28.71], [-4.32, 11.63, 28.09], [-2.52, 12.24, 28.09], [-3.89, 13.35, 27.82], [-2.95, 10.51, 27.8], [2.67, 5.83, 26.37], [-5.09, 12.72, 26.67], [-1.74, 11.15, 26.66], [-4.3, 10.3, 26.66], [-7.42, 3.84, 26.66], [-2.18, 12.35, 25.41], [-4.66, 11.52, 25.4], [-3.01, 10.71, 25.43], [-3.83, 13.15, 25.42], [-1.0, 12.74, 24.23], [-5.84, 11.13, 24.23], [-2.61, 9.51, 24.23], [-4.23, 14.36, 24.23], [-3.56, 12.22, 23.01], [-3.8, 9.16, 22.92], [-5.38, 9.9, 22.98], [4.27, 9.08, 22.95], [3.49, 7.54, 22.99], [-5.81, 11.15, 21.77], [-1.06, 12.69, 21.85], [-4.25, 14.37, 21.67], [-2.58, 9.43, 21.57], [-4.62, 11.51, 20.49], [-2.3, 12.27, 20.67], [-3.82, 13.18, 20.51], [-2.9, 10.56, 20.23], [2.77, 5.89, 19.76], [-5.13, 12.78, 19.38], [-1.7, 11.67, 19.18], [-4.36, 10.17, 19.37], [-2.38, 13.33, 19.32]], "largest_force_eV_per_A": 0.077}, "run_times": ["structure search with the learned potential PET-MAD and D3 (256 atoms): 832 s on 16 vCPUs (AMD EPYC).", "r²SCAN+rVV10 relaxation of a slab in our DFT code, 6 runs (100 to 256 atoms): 97 to 1,718 s each on 16 vCPUs (AMD EPYC).", "r²SCAN+rVV10 single point of a slab in our DFT code, 5 runs (100 to 256 atoms): 98 to 612 s each on 16 vCPUs (AMD EPYC)."]}